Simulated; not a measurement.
{"formula": "LiPbGaF6", "space_group": "P312", "property": "refractive index and optical absorption", "method": {"name": "r²SCAN by independent particles, moved to HSE06's gap, without excitons, local fields, phonons or spin–orbit coupling", "program": "dft", "known_error": "In our tests on 54 crystals with direct gaps over 1.2 eV, it missed the refractive index measured below the gap by 3% on average, while Abbe numbers were about a quarter too high, and absorption near the edge was often only half the measured."}, "notes": ["The onsets share the error of HSE06's gap. In our tests on ten halides of Tl or Pb, HSE06 without spin–orbit coupling missed the measured gap by 0.3 eV on average, either way.", "In our tests on five halides of Tl or Pb, HSE06's gap with the coupling was 0.4 to 1.0 eV narrower than the measured one.", "The remaining notes are on the crystal's structure and ground state.", "Without spin–orbit coupling, the gap in r²SCAN of a halide of Tl or Pb is typically about 10% too narrow.", "With spin–orbit coupling a gap in r²SCAN is usually too narrow, so it needn't be nearer the real one than the gap without."], "caution": "Some of these results are doubtful; see the notes after them.", "values": {"refractive_index_at_long_wavelengths": 1.57, "electronic_permittivity": 2.48, "refractive_index_at_589_nm": 1.59, "refractive_index_at_589_nm_by_polarisation": {"across c": 1.59, "along c": 1.6}, "birefringence_at_long_wavelengths": 0.013, "birefringence_at_589_nm": 0.013, "abbe_number": 50, "onset_of_direct_absorption_at_1_per_μm_eV": 6.69, "onset_above_band_gap_eV": 0.23, "onset_of_direct_absorption_at_10_per_μm_eV": 6.76, "direct_absorption_at_589_nm_per_μm": 0, "efficiency_of_an_ideal_solar_cell_0.5_μm_thick_by_direct_absorption_percent": 0.0}, "structure": {"cell": {"a": 5.169, "c": 5.252}, "sites": [["Li", "1a", 0, 0, 0], ["Pb", "1d", "1/3", "2/3", 0.5], ["Ga", "1e", "2/3", "1/3", 0], ["F", "6l", 0.3507, 0.0481, 0.7949]], "relaxed_in": "r²SCAN", "starting_structure": "a calculated one from the Alexandria database"}, "ground_state": {"method": "r²SCAN", "program": "dft", "energy_above_hull_meV_per_atom": 0, "magnetic_order": "none"}, "notes_on_the_results": {"notes": ["Every transition is moved up by 0.96 eV, which makes the least direct gap 6.69 eV, as in HSE06. The band gap in HSE06 is 6.46 eV, and without phonons nothing is absorbed between the two.", "The transition across r²SCAN's least direct gap, at A, is allowed: its Kane energy 2|p|²/m is 3.05 eV, as a mean over polarisations (0.00 across c and 9.2 along c).", "Up to 14 eV, the mean ε₂, smoothed by 0.1 eV, has peaks of 2.3 at 7.5 eV, 2.8 at 8.4 eV, 3.2 at 9.1 eV and 2.4 at 10.2 eV.", "Spin–orbit coupling, which is left out, narrows the least direct gap by 0.88 eV, and may move the onsets by as much."]}, "run_times": {"this_property": ["HSE06 single point with band energies (9 atoms, 4×4×4 k-mesh, bands at 2 k-points): 12 s on 16 vCPUs (AMD EPYC).", "r²SCAN single point with independent-particle optics (9 atoms, 150 k-points, 75-point k-mesh for the optics, 65 bands, k·p interpolation between the k-points): 25 s on 4 vCPUs (Intel Xeon).", "r²SCAN single point with independent-particle optics (9 atoms, 150 k-points, 1 k-point for the optics, 19 empty bands): 17 s on 4 vCPUs (Intel Xeon).", "Together these used 6.0 vCPU-minutes."]}}